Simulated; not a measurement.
{"formula": "CaAgBi", "space_group": "P6_3mc", "property": "point defect", "of": {"defect": "Ag vacancy"}, "method": {"name": "HSE06 supercell at one k-point, with the atoms held where r²SCAN+rVV10 left them after a search in PBEsol, and corrected for its size", "program": "VASP 6.6.1, with our DFT code for the band gap and the permittivities, and pydefect 0.10.1 for the correction", "known_error": "This sort of defect wasn't checked systematically, but donors' levels deeper than 0.1 eV were 0.3 eV from measured ones on average, and anion vacancies' 0.5 eV; those tests had no host whose gap r²SCAN closes."}, "notes": ["Charges from +1 to −1 were calculated, in a supercell of 48 atoms whose images lie 9.7 Å apart. There, at one mean-value k-point, away from Γ, VASP relaxed five defect structures with PBEsol, and then, with r²SCAN+rVV10, the best at each charge that the defect held. A relaxation stops, often at its first step in the second functional, once it is predicted to gain under 4 meV more in the first or 8 meV in the second, and that gain is counted. One that runs out of steps may have up to 50 meV left. The size correction (after Kumagai and Oba) uses a static permittivity of 27 to 34 by axis, from our DFT code's perturbation theory with r²SCAN. That functional gives this crystal a direct gap of only 0.12 eV, so the permittivity is a rough one, from a coarse k-mesh that avoids the points of high symmetry.", "A shallow level's depth isn't the hybrid's own, since the model takes its mass and permittivity from the study in r²SCAN."], "caution": "Some of these results are doubtful; see the notes after them.", "structure": {"cell": {"a": 4.826, "c": 7.761}, "sites": [["Ca", "2a", 0, 0, 0], ["Ag", "2b", "1/3", "2/3", 0.1828], ["Bi", "2b", "1/3", "2/3", 0.7842]], "relaxed_in": "r²SCAN+rVV10", "starting_structure": "a calculated one from the Materials Project"}, "values": {"host_band_gap_eV": 0.13, "stable_charges": [0, -1], "transition_levels": [{"charges": "0/-1", "above_valence_band_eV": 0.0, "below_conduction_band_eV": 0.13, "kind": "shallow acceptor"}]}, "ground_state": {"method": "r²SCAN+rVV10", "program": "our DFT code", "energy_above_hull_meV_per_atom": 0, "magnetic_order": "none"}, "notes_on_the_results": {"notes": ["VASP then ran HSE06 on two of the defect's structures and on the perfect cell, with the atoms held. Those are the states that were stable in r²SCAN or might become so, and the hybrid hasn't tested any other charge. The valence-band top is the perfect cell's highest level, moved by r²SCAN's step from its k-point to the true top, and the gap of 0.1 eV is HSE06's by our DFT code. Spin–orbit coupling is left out, and may narrow that gap by up to about 1 eV.", "As the Fermi level rises through the gap, the defect's charge goes from 0 to −1. (0/−1) is shallow: no deeper state of its hole was found, and a hydrogen-like model with a calculated band mass of 0.26 free-electron masses binds it by under 0.01 eV. No positive state was found to be stable in the gap.", "Counting from the valence-band top, the study from r²SCAN+rVV10's energies, in the same gap, has (0/−1) shallow, under 0.01 eV from the valence-band top by a hydrogen-like model.", "At a charge of −1, its 4 nearest Bi (at first 2.90 to 3.09 Å away) move by up to 0.1 Å outwards and 0.1 Å inwards, and its 3 nearest Ca (at first 3.13 Å away) move about 0.2 Å inwards.", "In HSE06 some of the charge is in a band at a charge of 0, so that state is left out.", "These further numbers aren't settled. A state at a charge of 0 isn't counted, since some of the charge is in a band. If it is counted, then by HSE06's own states, at 0 and −1, (0/−1) lies 0.59 eV inside the valence band. The energy of so spread a hole depends on the cell. At its one k-point, the perfect crystal's highest filled level lies 0.82 eV below the valence-band top, and the hole gains up to 0.10 eV by exchange with itself.", "With so narrow a gap in r²SCAN the bands are far from parabolic, so the band mass is rough, and so is a shallow level's depth.", "The remaining notes are on the crystal's structure and ground state.", "In r²SCAN+rVV10, a gap as narrow as this crystal's is often half the real one, or less.", "Spin–orbit coupling takes the ground state's density of states at the Fermi level from 0.00 to 0.04 per eV per atom."]}, "run_times": {"this_property": ["Our DFT code, r²SCAN single point, 2 runs (6 atoms): 6 s (75 k-points) and 9 s (320 k-points) on 4 vCPUs (AMD EPYC).", "Our DFT code, r²SCAN single point with band energies, 6 runs (6 atoms): from 9 s (196 k-points, bands at 3 k-points) to 20 s (196 k-points, bands at 88 k-points) on 4 vCPUs (AMD EPYC), summing to 73 s.", "Our DFT code, HSE06 single point with band energies, 4 runs (6 atoms, 144 k-points): from 43 s (bands at 2 k-points) to 2.6 min (bands at 13 k-points) on 16 vCPUs (AMD EPYC), summing to 8.4 min.", "Our DFT code, r²SCAN DFPT permittivity and Born charges with their ground state (6 atoms, 75 k-points): 3.6 min on 4 vCPUs (AMD EPYC).", "Our DFT code, r²SCAN DFPT Γ-point phonons with their ground state (6 atoms, 75 k-points): 12 min on 4 vCPUs (AMD EPYC).", "pydefect, finite-size charge corrections, 6 runs: 2 to 3 s each on 4 vCPUs, summing to 14 s.", "Its runs, timed or not, include those on the perfect crystal, and the semilocal search for the defect's structures."]}}